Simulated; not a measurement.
{"formula": "Zr2IrAl", "space_group": "P2_1/m", "property": "relaxed structure and formation energy", "method": {"name": "r²SCAN", "program": "dft", "known_error": "On alloys and other crystals with few anions or none in our tests, it missed measured formation enthalpies by 0.05 eV per atom and volumes by 1.5% on average. Its competing phases and elements may have used any of our builds. Put on one zero, their energies agreed within 0.13 meV per atom in nine of ten, but about one magnetic run in fifty ended in another state."}, "notes": ["A learned potential took the relaxation's first steps, and DFT finished it. No distortion of lower symmetry was looked for, except any that an order of spins or orbitals brings, so the crystal may be unstable against one.", "The values with spin–orbit coupling rest on a further run, with no atom moved. All the others leave it out.", "The hull is built from a list of measured and predicted phases of these elements, in the same method. Most of those were relaxed by a learned potential and then loosely by DFT, which in a few left the potential's cell as it was.", "In our tests the cohesive energies of 22 transition metals missed by 0.4 eV per atom on average, and a compound carries its elements' errors in proportion.", "The states at the Fermi level are averaged over about 0.1 eV.", "A label such as Zr1 counts that element's sites, in the structure's order.", "The formation energy is relative to ω-Zr (lower in r²SCAN than its usual form), fcc Ir and fcc Al.", "Our list of phases has no other structure of this formula, so none was compared."], "structure": {"cell": {"a": 5.68, "b": 4.353, "c": 6.758, "beta": 113.59}, "sites": [["Zr", "2e", 0.1695, 0.25, 0.4161], ["Zr", "2e", 0.2333, 0.25, 0.9183], ["Ir", "2e", 0.6477, 0.25, 0.3056], ["Al", "2e", 0.6622, 0.25, 0.7697]], "relaxed_in": "r²SCAN", "before_relaxation": {"source": "a calculated one from the Alexandria database", "space_group": "P2_1/m", "cell": {"a": 5.689, "b": 4.35, "c": 6.799, "beta": 113.34}, "sites": [["Zr", "2e", 0.1723, 0.25, 0.4171], ["Zr", "2e", 0.2295, 0.25, 0.9176], ["Ir", "2e", 0.6474, 0.25, 0.3038], ["Al", "2e", 0.6626, 0.25, 0.7729]]}}, "values": {"formation_energy_eV_per_atom": -0.752, "energy_above_hull_meV_per_atom": 79, "cohesive_energy_eV_per_atom": 6.28, "band_gap_eV": 0.0, "states_at_fermi_level_per_eV_per_atom": 0.74, "unenhanced_sommerfeld_coefficient_mJ_per_K2_per_mol_of_atoms": 1.75, "density_g_per_cm3": 8.71, "volume_Å3_per_atom": 19.14, "magnetic_order": "none", "formation_energy_with_spin_orbit_eV_per_atom": -0.756, "band_gap_with_spin_orbit_eV": 0.0, "states_at_fermi_level_with_spin_orbit_per_eV_per_atom": 0.73, "dimensions_of_bonding": 3, "is_polar": false, "nearest_neighbours_Å": {"Ir–Al": 2.72, "Zr–Ir": 2.73}, "neighbours": {"Zr1": "4 Ir (1 at 2.75, 2 at 2.79 and 1 at 3.09 Å), 3 Al at 2.86 Å and 6 Zr at 3.27 to 3.52 Å", "Zr2": "3 Ir (1 at 2.73 and 2 at 2.88 Å), 4 Al (2 at 2.92, 1 at 2.98 and 1 at 2.99 Å) and 6 Zr at 3.27 to 3.53 Å", "Ir": "3 Al (2 at 2.72 and 1 at 3.10 Å) and 7 Zr at 2.73 to 3.09 Å", "Al": "3 Ir (2 at 2.72 and 1 at 3.10 Å) and 7 Zr at 2.86 to 2.99 Å"}, "lowest_mixture_of_other_formulas": [{"formula": "Zr6Ir5Al7", "space_group": "P6_3/mcm", "share_of_atoms": 0.45, "formation_energy_eV_per_atom": -1.01, "structure_is_by_analogy": true}, {"formula": "Zr2Ir", "space_group": "Pnma", "share_of_atoms": 0.375, "formation_energy_eV_per_atom": -0.765, "structure_is_from": "Alexandria"}, {"formula": "Zr4Al3", "space_group": "P6/mmm", "share_of_atoms": 0.175, "formation_energy_eV_per_atom": -0.512, "structure_is_from": "the Materials Project"}], "energy_above_that_mixture_meV_per_atom": 79}, "notes_on_the_results": {"notes": ["No lower state came from starting with parallel or opposed spins."]}, "run_times": {"relaxation_and_ground_state": ["The learned potential PET-MAD, first guess at the structure, which DFT may not use (8 atoms): 9 s on 4 vCPUs (Intel Xeon).", "r²SCAN single point, 9 runs (8 atoms): from 8 s (200 k-points, light settings) to 26 s (200 k-points, spin-polarised, light settings) on 4 vCPUs, summing to 2.3 min.", "r²SCAN single point, 3 runs: from 7 s (8 atoms, 560 k-points) to 10 s (16 atoms, 120 k-points, spin-polarised, light settings) on 16 vCPUs (AMD EPYC), summing to 27 s.", "r²SCAN relaxation (8 atoms, 270 k-points, 8 steps): 11 s on 16 vCPUs (AMD EPYC).", "r²SCAN single point with band energies (8 atoms, 294 k-points, bands at 428 k-points): 7 s on 16 vCPUs (AMD EPYC).", "r²SCAN single point with density of states (8 atoms, 150 k-points, 1,200-point k-mesh for the density of states): 8 s on 16 vCPUs (AMD EPYC).", "r²SCAN+SOC single point with density of states (8 atoms, 150 k-points, 1,200-point k-mesh for the density of states): 24 s on 16 vCPUs (AMD EPYC).", "Together these used 30 vCPU-minutes."]}}